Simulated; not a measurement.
{"formula": "Mg2MnTaN4", "space_group": "P2/m", "property": "magnetocrystalline anisotropy and orbital moments", "method": {"name": "r²SCAN with spin–orbit coupling, in the projected form, by second variation, summed by tetrahedra", "program": "dft", "known_error": "On 20 ferromagnetic metals in our tests, given their measured structures and orders, it had the measured easy direction for 16 and the anisotropy constant within a factor of two for 10, but another order can reverse its sign. r²SCAN has no unique form for spins that can tilt. On 60 random magnets with small cells, in the DFT code but with smearing, older PAW data and coarser k-meshes, the spin–orbit part in its multicollinear form, which we trust less, differed from the projected form's by a median of 21%, and had the other sign for 6. In the projected form, second variation came within 10% of self-consistent runs for 56 of the 58 of those that had both."}, "notes": ["The anisotropy field is 2K/M, the magnetic hardness is √(K/μ₀M²), and the bound on the energy product is for a coercivity as large as that field.", "With so heavy an element, second variation can be a third off a self-consistent result.", "The anisotropy is for 0 K, and includes the dipolar energy. We haven't tested the orbital moments against measurements.", "An element's sites are numbered as they come in the structure.", "The remaining notes are on the crystal's structure and ground state.", "r²SCAN can give a metal moments that are too large, or that the real one lacks, and can choose the wrong order."], "caution": "The crystal's structure or ground state is in some doubt; see the notes after the results.", "values": {"anisotropy_constant_MJ_per_m3": 0.16, "anisotropy_energy_meV_per_magnetic_atom": 0.079, "easy_axis": "[302]", "hard_axis": "[−0.48 0 1]", "direction_is_clear_of_the_k_point_error": true, "anisotropy_field_T": 0.72, "magnetic_hardness_parameter": 0.81, "bound_on_the_energy_product_kJ_per_m3": 60, "spin_magnetisation_T": 0.55, "orbital_moments_μB": {"spins along [302]": {"Mn": -0.014, "Ta": -0.005, "N2": -0.001}, "spins along b": {"Mn": -0.013, "Ta": -0.003, "N2": -0.002}}}, "structure": {"cell": {"a": 5.205, "b": 3.095, "c": 5.287, "beta": 107.7}, "sites": [["Mg", "1a", 0, 0, 0], ["Mg", "1e", 0.5, 0.5, 0], ["Mn", "1f", 0, 0.5, 0.5], ["Ta", "1g", 0.5, 0, 0.5], ["N", "2m", 0.2537, 0, 0.7401], ["N", "2n", 0.2539, 0.5, 0.273]], "relaxed_in": "r²SCAN", "starting_structure": "a calculated one from the Alexandria database"}, "ground_state": {"method": "r²SCAN", "program": "dft", "energy_above_hull_meV_per_atom": 64, "magnetic_order": "ferromagnetic"}, "notes_on_the_results": {"notes": ["Spin–orbit coupling is added to the collinear state by second variation. In r²SCAN the spin moments within atomic spheres are Mn 3.27, Ta 0.03, N1 0.03 μB.", "The easiest direction is [302]. Spins along b cost 0.079 meV per magnetic atom more, and along [−0.48 0 1], the hardest, 0.471. The barrier between the first two is K = 0.157 MJ/m³, to within about 0.018 from the k-points and how they are summed.", "In meV per magnetic atom, the energy along b less that along [302] is made of +0.129 from spin–orbit coupling in second variation with smearing, +0.008 from removing the smearing and −0.058 from the dipolar fields between the atoms (without a sample's shape). Half the change in each element's spin–orbit energy is Mg +0.000, Mn +0.017, Ta +0.105, N +0.000. That splits what two elements cause together equally between them, and would add up to the first part if second order were exact.", "Orbital moments are means over a site's atoms, projected on orthogonalised (Löwdin) atomic orbitals, in second variation, and positive where parallel to the atom's spin.", "The dipolar part is summed over the spin density of the run without spin–orbit coupling. It leaves out each atom's field on itself, taking an atom to be all the points that lie nearest to it.", "In its projected form, r²SCAN sees the spin density only along the direction that is being tested, so a tilt of the spins away from that direction has no exchange field.", "The finest k-mesh has 3,456 points. The directions' energies are summed on it by tetrahedra, which have no smearing but converge more slowly with the k-mesh. The density, the spin and orbital moments and the elements' shares have a Gaussian smearing of 0.1 eV. The PAW data and the cutoff, of 561 eV, are the defaults of the DFT code.", "The remaining notes are on the crystal's structure and ground state.", "Without a U, r²SCAN may turn an insulating nitride with moments into a metal: in our tests HSE06 opened a gap of over 0.3 eV in 12 of 40 such metals."]}, "run_times": {"this_property": ["r²SCAN single point (8 atoms, 432 k-points, spin-polarised): 40 s on 4 vCPUs (Intel Xeon).", "NumPy and SciPy, dipolar sum over the spin density: 4 s on 4 vCPUs (Intel Xeon).", "r²SCAN single point with force-theorem magnetic anisotropy, continued from the converged state (8 atoms, 432 k-points, 3,456-point k-mesh for the non-self-consistent bands, spin-polarised): 8.0 min on 4 vCPUs (Intel Xeon).", "Together these used 35 vCPU-minutes."]}}